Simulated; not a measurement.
{"formula": "TiNi2Rh", "space_group": "P4/mmm", "property": "magnetic ground state among collinear orders", "method": {"name": "r²SCAN", "program": "dft", "known_error": "On metals of V to Ni other than oxides and halides in our tests, it told rightly whether a magnet has a net moment or is an antiferromagnet in 82 of 96, made strong magnets' net moments 14% too large on average, and gave moments to 13 of 22 that have no magnetic order. Its competing phases and elements may have used any of our builds. Put on one zero, their energies agreed within 0.13 meV per atom in nine of ten, but about one magnetic run in fifty ended in another state."}, "notes": ["The moments are spins alone, and a site's is that within a sphere whose radius is about 0.4 of its atom's shortest bond.", "Moments that are too large can reverse the polarisation's sign, as they do in iron.", "In our tests r²SCAN made most magnetic metals' net moments too large, a few by over half. A weak moment can be several times too large, and even a large one may not be real."], "caution": "Some of these results are doubtful; see the notes after them.", "structure": {"cell": {"a": 3.615, "c": 3.774}, "sites": [["Ti", "1a", 0, 0, 0], ["Ni", "2e", 0, 0.5, 0.5], ["Rh", "1c", 0.5, 0.5, 0]], "relaxed_in": "r²SCAN", "starting_structure": "a calculated one from the Alexandria database"}, "values": {"magnetic_order": "ferromagnetic", "kind_of_order_is_decided_in_this_method": true, "net_moment_μB_per_formula_unit": 0.72, "magnetisation_T": 0.17, "site_moments_μB": {"Ti": -0.16, "Ni": 0.42, "Rh": 0.19}, "spin_polarisation_at_fermi_level_percent": -58, "list_of_orders": [{"order": "parallel spins", "energy_meV_per_magnetic_atom": 0}, {"order": "no moments", "energy_meV_per_magnetic_atom": 25}]}, "ground_state": {"method": "r²SCAN", "program": "dft", "energy_above_hull_meV_per_atom": 0}, "notes_on_the_results": {"notes": ["By their coarse meshes of k-points, the list's energies can be several meV off.", "The polarisation is averaged over about 0.1 eV, and is negative since it favours the minority spin.", "DFT often gives a metal weak moments that the real one lacks, so this one's may not be real.", "This is the lowest state found from 13 collinear starts. The list's distances and energies, per Ni, are from rougher runs with fewer k-points, on the structure relaxed from parallel spins. With the two compared states relaxed and with the full k-points, the best other state lies 23 meV per Ni higher."]}}